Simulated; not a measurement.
{"formula": "FeIn2S4", "space_group": "I-42m", "property": "Bader charges", "method": {"name": "r²SCAN+rVV10, with Bader's analysis of the density", "program": "our DFT code", "known_error": "In our tests on over 100 crystals, our DFT code's and VASP's mean charges of an element differed by 0.01 e in the median, and by about 0.3 e at most, in perchlorates, where our DFT code's match a calculation with all the electrons."}, "notes": ["A Bader charge is not an oxidation state: in a salt it's usually smaller, and in an alloy it also counts how the atoms share the space.", "Our own script averages the atoms' charges, and gives any maximum of the density on a bond between two like atoms of a non-metal or metalloid to those atoms.", "The remaining notes are on the crystal's structure and ground state.", "Without a U, the gap in r²SCAN+rVV10 of a compound with moments on an open d shell can be several times too narrow.", "r²SCAN+rVV10 can choose the wrong magnetic order, or give one to a crystal that really has none."], "caution": "The crystal's structure or ground state is in some doubt; see the notes after the results.", "values": {"mean_charges_e": {"Fe": 1.07, "In": 1.32, "S": -0.93}, "mean_basin_volumes_Å3": {"Fe": 13.2, "In": 18.8, "S": 29.4}}, "structure": {"cell": {"a": 5.554, "c": 10.929}, "sites": [["Fe", "2a", 0, 0, 0], ["In", "4d", 0, 0.5, 0.25], ["S", "8i", 0.2505, 0.2505, 0.112]], "relaxed_in": "r²SCAN+rVV10", "starting_structure": "a calculated one from the Alexandria database"}, "ground_state": {"method": "r²SCAN+rVV10", "program": "our DFT code", "energy_above_hull_meV_per_atom": 36, "magnetic_order": "antiferromagnetic"}, "notes_on_the_results": {"notes": ["The remaining notes are on the crystal's structure and ground state.", "Another structure of this formula, one from the Materials Project in space group Fd-3m, lies 28 meV per atom below the crystal."]}, "run_times": {"this_property": ["Our DFT code, r²SCAN+rVV10 single point with Bader charges (14 atoms, 128 k-points, spin-polarised): 40 s on 16 vCPUs (AMD EPYC)."]}}